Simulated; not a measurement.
{"formula": "Mg10Ag3Ga3", "space_group": "P-62m", "property": "plasma frequency and Fermi velocity", "method": {"name": "r²SCAN", "program": "The DFT code and BoltzTraP2 26.3.1", "known_error": "In our tests on 28 metals, its plasma frequencies missed the measured ones by 13% in the median and were mostly too high, most of all in the magnets Fe and FeSn, at 1.7 and 2.6 times the measured."}, "notes": ["BoltzTraP2 interpolated the bands from 952 irreducible k-points. The sums over the Fermi surface are at 300 K, without spin–orbit coupling. The plasma frequency is Drude's, unscreened. All electrons are taken to have one mean free path λ, which isn't calculated. Correlations that make electrons heavier are left out."], "structure": {"cell": {"a": 8.046, "c": 5.653}, "sites": [["Mg", "3f", 0.2439, 0, 0], ["Mg", "3g", 0.742, 0, 0.5], ["Mg", "4h", "1/3", "2/3", 0.253], ["Ag", "3f", 0.6019, 0, 0], ["Ga", "3g", 0.3907, 0, 0.5]], "relaxed_in": "r²SCAN", "starting_structure": "a calculated one from the Alexandria database"}, "values": {"plasma_frequency_eV": 4.42, "rms_fermi_velocity_1e5_m_per_s": 7.82, "resistivity_times_mean_free_path_1e-16_ohm_m2": 21.0, "lowest_plasma_frequency_eV": 4.39, "highest_plasma_frequency_eV": 4.47, "resistivity_times_mean_free_path_along_best_axis_1e-16_ohm_m2": 20.2, "resistivity_times_mean_free_path_along_worst_axis_1e-16_ohm_m2": 21.4}, "ground_state": {"method": "r²SCAN", "program": "dft", "energy_above_hull_meV_per_atom": 22, "magnetic_order": "none"}, "notes_on_the_results": {"notes": ["The plasma frequency is 4.39 eV in the ab plane and 4.47 along c, with a root mean square of 4.42. On their own k-mesh, these sums have 0.24 states per eV and atom at the Fermi level.", "The resistivity times λ is 21.4 × 10⁻¹⁶ Ω m² in the ab plane and 20.2 along c, with a harmonic mean of 21.0."]}, "run_times": {"this_property": ["r²SCAN single point with band energies, 9 runs (16 atoms, 175 k-points): from 12 s (bands at 35 k-points) to 81 s (bands at 952 k-points) on 16 vCPUs (AMD EPYC), summing to 5.3 min.", "BoltzTraP2, band interpolation and Boltzmann transport, 5 runs (16 atoms): from 5 s (5 bands, 35 irreducible k-points) to 14 s (6 bands, 952 irreducible k-points) on 4 vCPUs (AMD EPYC), summing to 42 s.", "Together these used 88 vCPU-minutes."]}}